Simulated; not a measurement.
{"property": "formation energy and charge levels of a defect in a 2D semiconductor or insulator", "host": "monolayer ZrNCl (β)", "formula": "ZrNCl", "defect": "Mo on a site of Zr", "symbol": "Mo_Zr", "series": ["Atoms on a site of Zr, in monolayer ZrNCl, with what is put in changing", "Monolayers with Mo on the site of a cation, with the host changing"], "method": "Plane-wave PAW DFT in our DFT code, on a free-standing monolayer that repeats only in its plane, with no symmetry and no vibrations. r²SCAN+rVV10 made 60 rough relaxations in a cell of 72 sites at one k-point, from different sites, remade bonds, random moves and net spins, and from the lowest neutral shapes among 120 relaxations in a learned potential. The search had no starts from the learned potential PET-MAD. In 3,051 other cases its starts gave a neutral form over 0.1 eV (4% of a typical gap) below the other first starts' in 1.0%, and such a form of another defect in 2.4%. That test covered only neutral states. r²SCAN+rVV10 relaxed the lowest few at each charge in the main cell of 162 sites at Γ, and HSE06, which has no dispersion here, relaxed the lowest few of those, and each charge's shape at the next. r²SCAN+rVV10 also tried HSE06's lowest. rev-vdW-DF2 relaxed only r²SCAN+rVV10's lowest, or failing that HSE06's. Each of these three functionals has its own lattice, which is held. Forces were brought under 0.025 eV/Å. The charges from −2 to +2 were tried. The screened hybrid is a single point on HSE06's structure. It is r²SCAN with a share of exact exchange that follows the sheet's calculated screening, from 16% at short range to 100% at long range. Spin–orbit coupling is only in the values that name it, which are single points with any moment along the normal. Each listed charge's lowest state in the main cell was tested by our DFT code's search for lower electronic states. A charged cell is corrected to a lone defect by our own form of the dielectric-slab correction (after Komsa and others, Phys. Rev. X 4, 031044), with r²SCAN+rVV10's static polarisabilities and the far atoms' potentials.", "lab_check_and_known_error": "This kind missed its lab check for levels, sites and ionisation energies, and passed it for the type of doping. The levels were measured by tunnelling in Mo and W dichalcogenides on substrates, while these sheets are free, and are themselves uncertain by 0.1 to 0.35 eV. With spin–orbit shifts added, HSE06's one-electron levels missed 21 measured depths by 0.30 eV on average (14% of the gap, against a mark of 10%), mostly by being shallower, and ordered 87% of clearly different pairs rightly. Its charge transition levels missed 12 by 0.29 eV (15%), the screened hybrid's by 0.27 (14%), and both ordered only 55% rightly. HSE06 had the measured type of doping in 24 of 26 cases, and the site, shape or spin in 10 of 14, some of them measured on thicker crystals, and two hosts' ionisation energies missed by 3% on average. Before doubtful measurements were set aside those were 25 of 29, 10 of 15 and, for three hosts, 6%. No formation energy was checked against a measurement. In r²SCAN+rVV10, and mostly in Mo and W dichalcogenides, a cell about twice as large moved formation energies and levels by 0.02 eV on average (under 1% of the mean energy or gap), though a shallow carrier's can move by 0.2. In that functional VASP repeated 49 formation energies to 0.02 eV on average (0.7% of their mean size), and 99 levels to under 0.01 eV (0.3% of the gap). In 59 cases from across this kind, a search with three times the starts found an HSE06 state that was over 0.1 eV lower (4% of a typical gap) at 10 of 195 charges, by up to 0.85 eV, though at none in a Mo or W dichalcogenide.", "definitions": "A defect counts as named while its guests stay near their sites and no other atom leaves its own by most of a bond. Other defects of the same atoms, such as swaps, weren't searched in full. Charge transition levels are thermodynamic, between the lowest shapes and spins found at each charge, and include the weakly screened energy of charging a sheet in vacuum. Of the band gaps, only the screened hybrid's and G₀W₀'s have that energy too, so a level just beyond another method's edge (a negative depth) can be inside a free sheet's gap. The screened hybrid's depths can be a few tenths of an eV too large, as its gap is mostly wider than G₀W₀'s and lacks spin–orbit coupling. A substrate or a dielectric would narrow the gap, and make donors and acceptors shallower. A carrier spreads over the cell if its mean weight on the outer half of the atoms is over 60% of that on all. A charge that is only such a carrier isn't counted, and a method that doesn't hold a charge has no value for its levels. A defect that is positive at mid-gap acts as a donor, and one that is negative as an acceptor, while a neutral one may still be a deep trap. There two charges are given where a level lies within 0.1 eV, and a neutral defect's spread carrier counts as given up. The screening length is 2π times the in-plane polarisability. One-electron levels are Kohn–Sham eigenvalues above that method's valence band, aligned by the far atoms with no charge correction. They're among the ten bands on either side of the last filled one, less those that spread over the cell. Without spin or spin–orbit coupling each holds two electrons. HSE06's solid reservoirs have r²SCAN+rVV10's cells, which are scaled to its own minimum unless they hold layers, chains or molecules. In a limit that is rich in one of the host's elements, the monolayer sets the other's, and no further compound is considered. A method in which the monolayer is unstable against its elements has no such limits. Heights count from the bent sheet, and nearest atoms are in Å from the defect's middle, with z along the normal. Moments are Hirshfeld's. A small v is a vacancy.", "notes": ["At the charge -2, HSE06 didn't hold a further electron at the defect."], "host_values": {"lattice_constants_Å": {"HSE06": [3.604], "r²SCAN+rVV10": [3.604], "rev-vdW-DF2": [3.609]}, "bonds_in_HSE06_Å": {"Zr–N": [2.13, 2.15], "Zr–Cl": [2.75]}, "band_gap_eV": {"HSE06": 2.89, "screened hybrid": 3.88, "r²SCAN+rVV10": 2.19, "rev-vdW-DF2": 1.91, "r²SCAN+rVV10 with spin–orbit coupling": 2.19, "G₀W₀ from r²SCAN, on HSE06's structure": 3.54}, "valence_band_from_the_vacuum_eV": {"HSE06": -7.43, "screened hybrid": -7.97, "r²SCAN+rVV10": -6.95, "rev-vdW-DF2": -6.88, "r²SCAN+rVV10 with spin–orbit coupling": -6.95}, "static_screening_length_in_r²SCAN+rVV10_Å": 63.2, "carriers_trapped_by_the_perfect_sheet": {"about": "In the same cells and methods, the sheet with no defect was searched for a pair of holes or of electrons that traps itself, from joined atoms and broken bonds, and in HSE06 for a single carrier, from a few distortions. A positive depth means that they are lower trapped than in the band, and a negative one that the state is metastable. No barrier to trapping was calculated, and none of this was checked against a measurement.", "states": [{"carriers": "two holes", "structure_in_HSE06": "Of the host's atoms, these have drawn together: N–N from 2.69 to 1.55 Å.", "transition": "(+2/0)", "above_the_valence_band_eV": {"HSE06": -0.13, "screened hybrid": 0.3, "r²SCAN+rVV10": -0.67}}]}, "formation_energy_eV_per_formula_unit": {"HSE06": -5.98, "r²SCAN+rVV10": -6.49, "rev-vdW-DF2": -5.94}}, "formation_energy_when_neutral_eV": {"from bcc Mo and hcp Zr": {"HSE06": 4.81, "r²SCAN+rVV10": 4.89, "rev-vdW-DF2": 4.87}}, "charge_with_the_Fermi_level_at_mid_gap": {"HSE06": "+1", "screened hybrid": "+1 or 0", "r²SCAN+rVV10": "+1 or 0", "rev-vdW-DF2": "+1"}, "charges_stable_within_the_gap": {"HSE06": [2, 1, 0], "screened hybrid": [2, 1, 0]}, "charge_transition_levels": [{"transition": "(+2/+1)", "from_the_vacuum_eV": {"HSE06": -6.53, "screened hybrid": -6.62, "r²SCAN+rVV10": -6.41, "rev-vdW-DF2": -6.34, "r²SCAN+rVV10 with spin–orbit coupling": -6.41}, "above_the_valence_band_eV": {"HSE06": 0.9, "screened hybrid": 1.35, "r²SCAN+rVV10": 0.54, "rev-vdW-DF2": 0.53, "r²SCAN+rVV10 with spin–orbit coupling": 0.54}, "below_the_conduction_band_eV": {"HSE06": 1.99, "screened hybrid": 2.53, "r²SCAN+rVV10": 1.65, "rev-vdW-DF2": 1.38, "r²SCAN+rVV10 with spin–orbit coupling": 1.65}}, {"transition": "(+1/0)", "from_the_vacuum_eV": {"HSE06": -5.84, "screened hybrid": -5.94, "r²SCAN+rVV10": -5.76, "rev-vdW-DF2": -5.68, "r²SCAN+rVV10 with spin–orbit coupling": -5.75}, "above_the_valence_band_eV": {"HSE06": 1.59, "screened hybrid": 2.03, "r²SCAN+rVV10": 1.19, "rev-vdW-DF2": 1.2, "r²SCAN+rVV10 with spin–orbit coupling": 1.19}, "below_the_conduction_band_eV": {"HSE06": 1.3, "screened hybrid": 1.85, "r²SCAN+rVV10": 1.0, "rev-vdW-DF2": 0.71, "r²SCAN+rVV10 with spin–orbit coupling": 1.0}}, {"transition": "(0/-1)", "caution": "Some of these results are doubtful; see the notes after them.", "from_the_vacuum_eV": {"HSE06": -3.97, "screened hybrid": -4.07, "r²SCAN+rVV10": -3.91, "r²SCAN+rVV10 with spin–orbit coupling": -3.9}, "above_the_valence_band_eV": {"HSE06": 3.46, "screened hybrid": 3.9, "r²SCAN+rVV10": 3.04, "r²SCAN+rVV10 with spin–orbit coupling": 3.04}, "below_the_conduction_band_eV": {"HSE06": -0.57, "screened hybrid": -0.01, "r²SCAN+rVV10": -0.85, "r²SCAN+rVV10 with spin–orbit coupling": -0.85}, "notes_on_the_results": {"caution": ["At the charge -1 the carrier is lower when spread over the cell in HSE06 and r²SCAN+rVV10, where a higher state that holds it is counted."]}}], "agreement_of_the_methods": "HSE06, r²SCAN+rVV10 and rev-vdW-DF2 agree on the sign of the formation energy from the elements, and span 0.08 eV, or 2% of the largest. HSE06, screened hybrid, r²SCAN+rVV10 and rev-vdW-DF2 agree on its charge at mid-gap, though a level lies close to there. From the vacuum, the 4 functionals' (+2/+1) levels span 0.28 eV, or 10% of HSE06's gap. From the vacuum, the 4 functionals' (+1/0) levels span 0.26 eV, or 9% of HSE06's gap. From the vacuum, the 3 functionals' (0/-1) levels span 0.16 eV, or 6% of HSE06's gap.", "states": [{"charge": 2, "method": "HSE06", "net_spin_μB": 0, "structure": "One Mo lies 0.42 Å inwards from a site of Zr, with 4 N at 1.87 Å and 9 Zr at 3.13 (×3) and 3.63 (×6) Å. From it, that site's other neighbours are 3 Cl at 3.12 (×2) and 3.13 Å.", "Bader_charges_e": ["Mo +2.33"], "one_electron_levels_in_the_gap_eV": {"HSE06": ["2.54 (×2): empty, 42% on Mo, 32% on N, 21% on Zr, 6% on Cl"], "r²SCAN+rVV10 with spin–orbit coupling": ["1.54 (×2): empty", "1.60 (×2): empty"]}, "charge_correction_eV": 3.37, "nearest_atoms": ["Mo 0.00 0.00 0.85", "N 1.62 0.93 0.82", "N 0.00 -1.87 0.82", "N -1.62 0.93 0.82", "N 0.00 0.00 -1.03", "Cl 1.88 -1.09 3.08", "Cl -1.88 -1.09 3.08", "Cl 0.00 2.18 3.09", "Zr 1.85 1.07 -1.44", "Zr 0.00 -2.14 -1.44", "Zr -1.85 1.07 -1.44", "Zr -1.76 3.14 1.31", "Zr -3.60 -0.05 1.31", "Zr 1.84 -3.09 1.31", "Zr 3.60 -0.05 1.31", "Zr 1.76 3.14 1.31", "Zr -1.84 -3.09 1.31", "N 1.76 -3.09 -0.85", "N 3.55 0.02 -0.85", "N 1.80 3.07 -0.85", "N -1.76 -3.09 -0.85", "N -3.55 0.02 -0.85", "N -1.80 3.07 -0.85", "N 3.61 -2.09 0.81", "N -3.61 -2.09 0.81", "N 0.00 4.17 0.82"]}, {"charge": 1, "method": "HSE06", "net_spin_μB": 1, "structure": "One Mo lies 0.21 Å inwards from a site of Zr, with 4 N at 1.88 and 1.99 (×3) Å, 3 Cl at 2.71 and 2.96 (×2) Å and 9 Zr at 3.18, 3.23 (×2) and 3.59 (×6) Å.", "largest_moments_μB": ["Mo 0.77"], "Bader_charges_e": ["Mo +2.17"], "one_electron_levels_in_the_gap_eV": {"HSE06": ["0.95: up, filled, 51% on Mo, 29% on N, 11% on Cl, 9% on Zr", "2.66: up, empty, 32% on Zr, 31% on Mo, 31% on N, 7% on Cl"], "r²SCAN+rVV10 with spin–orbit coupling": ["1.17: filled", "1.77: empty", "2.04: empty"]}, "charge_correction_eV": 0.85, "nearest_atoms": ["Mo 0.00 0.00 1.06", "N 1.62 0.93 0.88", "N 0.01 -1.97 0.78", "N -1.70 0.99 0.78", "N -0.03 -0.02 -0.94", "Cl -1.66 -0.96 2.97", "Cl -0.03 2.15 3.09", "Cl 1.84 -1.10 3.09", "Zr 1.78 1.03 -1.37", "Zr 0.00 -2.11 -1.39", "Zr -1.83 1.06 -1.39", "Zr -1.80 -3.10 1.27", "Zr -3.58 -0.01 1.27", "Zr 3.58 -0.05 1.32", "Zr 1.74 3.13 1.32", "Zr -1.79 3.11 1.28", "Zr 1.80 -3.10 1.28", "N 3.54 0.01 -0.82", "N 1.78 3.05 -0.82", "N -1.78 -3.12 -0.88", "N -3.59 0.01 -0.88", "N -1.81 3.11 -0.87", "N 1.79 -3.12 -0.87", "N -3.59 -2.07 0.83", "N -0.01 4.17 0.83", "N 3.61 -2.09 0.83"]}, {"charge": 0, "method": "HSE06", "net_spin_μB": 2, "structure": "One Mo lies on a site of Zr, with 4 N at 2.07 (×3) and 2.11 Å, 3 Cl at 2.70 Å and 9 Zr at 3.30 (×3) and 3.58 (×6) Å.", "largest_moments_μB": ["Mo 1.53"], "Bader_charges_e": ["Mo +1.96"], "one_electron_levels_in_the_gap_eV": {"HSE06": ["1.05 (×2): up, filled, 52% on Mo, 29% on N, 11% on Zr, 9% on Cl"], "r²SCAN+rVV10 with spin–orbit coupling": ["1.24 (×2): filled"]}, "nearest_atoms": ["Mo 0.00 0.00 1.25", "N 1.75 1.01 0.82", "N 0.00 -2.02 0.82", "N -1.75 1.01 0.82", "N 0.00 0.00 -0.86", "Cl 0.00 2.02 3.04", "Cl 1.75 -1.01 3.04", "Cl -1.75 -1.01 3.04", "Zr 1.79 1.04 -1.32", "Zr 0.00 -2.07 -1.32", "Zr -1.79 1.04 -1.32", "Zr -1.79 3.10 1.28", "Zr 1.79 -3.10 1.28", "Zr 3.58 -0.01 1.28", "Zr 1.79 3.10 1.28", "Zr -1.79 -3.10 1.28", "Zr -3.58 -0.01 1.28", "N -1.80 3.12 -0.87", "N 1.80 -3.12 -0.87", "N 3.60 0.00 -0.87", "N 1.80 3.12 -0.87", "N -1.80 -3.12 -0.87", "N -3.60 0.00 -0.87", "N 0.00 4.16 0.84", "N -3.60 -2.08 0.84", "N 3.60 -2.08 0.84"]}, {"charge": -1, "method": "HSE06", "net_spin_μB": 3, "structure": "One Mo lies 0.44 Å outwards from a site of Zr, with 3 N at 2.18 Å, 3 Cl at 2.55 Å and 9 Zr at 3.58 (×6) and 3.66 (×3) Å. From it, that site's other neighbours are 1 N at 2.84 Å.", "largest_moments_μB": ["Mo 2.43", "N 0.05", "N 0.05", "N 0.05", "N 0.05"], "Bader_charges_e": ["Mo +1.72"], "one_electron_levels_in_the_gap_eV": {"HSE06": ["0.15: up, filled, 70% on N, 17% on Cl, 10% on Zr", "1.06 (×2): up, filled, 59% on Mo, 24% on N, 9% on Zr, 8% on Cl", "1.43: up, filled, 58% on Mo, 26% on N, 10% on Cl, 7% on Zr", "0.29: down, filled, 71% on N, 17% on Cl, 12% on Zr"], "r²SCAN+rVV10 with spin–orbit coupling": ["0.15: filled", "0.25: filled", "1.24: filled", "1.28: filled", "1.62: filled"]}, "charge_correction_eV": 0.87, "nearest_atoms": ["Mo 0.00 0.00 1.71", "N 1.73 1.00 0.85", "N 0.00 -2.00 0.84", "N -1.74 1.00 0.84", "N 0.00 0.00 -1.13", "Cl 0.00 2.11 3.15", "Cl 1.82 -1.06 3.15", "Cl -1.83 -1.05 3.15", "Zr 0.00 -2.03 -1.34", "Zr -1.76 1.01 -1.34", "Zr 1.75 1.01 -1.34", "Zr 1.77 -3.08 1.27", "Zr -3.55 0.01 1.27", "Zr -1.78 3.07 1.27", "Zr 3.55 0.01 1.27", "Zr 1.78 3.07 1.27", "Zr -1.77 -3.08 1.27", "N 0.00 4.15 0.84", "N 3.59 -2.08 0.84", "N -3.60 -2.08 0.84", "N 1.79 -3.11 -0.87", "N 3.59 0.00 -0.87", "N -3.59 0.00 -0.87", "N -1.80 3.11 -0.87", "N 1.80 3.11 -0.87", "N -1.80 -3.11 -0.87"]}], "run_times": ["r²SCAN+rVV10 single point in our DFT code (72 atoms): 18 s on 4 vCPUs (AMD EPYC).", "r²SCAN+rVV10 rough relaxations of the search, up to eight in turn, in our DFT code, 15 runs (72 atoms): 78 to 1,181 s each on 4 vCPUs (AMD EPYC 9755).", "relaxations with a learned potential, and not DFT (72 atoms): 7 s on one shared H100.", "r²SCAN+rVV10 single point in our DFT code, 6 runs (162 atoms): 46 to 277 s each on 16 vCPUs (AMD EPYC, AMD EPYC 9755).", "r²SCAN+rVV10 relaxation in our DFT code, 12 runs (162 atoms): 162 to 441 s each on 16 vCPUs (AMD EPYC 9755, Intel Xeon 6975P-C, Intel Xeon Platinum 8488C).", "HSE06 single point in our DFT code (162 atoms): 19 s on one H200.", "HSE06 relaxation in our DFT code, 16 runs (162 atoms): 15 to 41 s each on one H100.", "HSE06 search for a lower electronic state in our DFT code, 4 runs (162 atoms): 43 to 64 s each on one H100.", "r²SCAN+rVV10 search for a lower electronic state in our DFT code, 4 runs (162 atoms): 447 to 647 s each on 16 vCPUs (AMD EPYC 9755).", "screened hybrid single point in our DFT code (162 atoms): 34 s on one H200.", "screened hybrid single point with a search for a lower electronic state in our DFT code, 4 runs (162 atoms): 50 to 146 s each on one H100.", "rev-vdW-DF2 single point in our DFT code (162 atoms): 36 s on 16 vCPUs (AMD EPYC).", "rev-vdW-DF2 relaxation with a search for a lower electronic state in our DFT code, 4 runs (162 atoms): 212 to 878 s each on 16 vCPUs (AMD EPYC 9755).", "r²SCAN+rVV10 spin–orbit single point in our DFT code (162 atoms): 17 s on one H200.", "r²SCAN+rVV10 spin–orbit single point with a search for a lower electronic state in our DFT code, 4 runs (162 atoms): 25 to 48 s each on one H100."]}